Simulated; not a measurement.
{"formula": "InSCl", "space_group": "P2_1/c", "property": "refractive index and optical absorption", "method": {"name": "r²SCAN+rVV10 by independent particles, moved to HSE06's gap, without excitons, local fields, phonons or spin–orbit coupling", "program": "dft", "known_error": "In our tests on 54 crystals with direct gaps over 1.2 eV, it missed the refractive index measured below the gap by 3% on average, while Abbe numbers were about a quarter too high, and absorption near the edge was often only half the measured."}, "notes": ["Local fields would lower the index and the absorption most for light polarised perpendicular to its layers. In our tests on four layered semiconductors, that index less the one within the layers was 0.2 to 0.6 too high, so a large birefringence may be half the real one, and a small one many times too small or of the wrong sign.", "The onsets share the error of HSE06's gap. In our tests on 150 semiconductors to which it gave 1 to 4 eV, HSE06 missed the measured gap by 0.3 eV on average, and was up to about 1 eV too narrow in ionic ones.", "The remaining notes are on the crystal's structure and ground state.", "The gap in r²SCAN+rVV10 is typically 20 to 30% too narrow, by our tests."], "caution": "The crystal's structure or ground state is in some doubt; see the notes after the results.", "structure": {"cell": {"a": 6.441, "b": 7.345, "c": 6.714, "beta": 112.4}, "sites": [["In", "4e", -0.0274, 0.1265, 0.2681], ["S", "4e", 0.2346, 0.622, 0.9741], ["Cl", "4e", 0.256, 0.1225, 0.0156]], "relaxed_in": "r²SCAN+rVV10", "starting_structure": "a calculated one, made by putting other elements into a structure from the Materials Project or the Crystallography Open Database and relaxing it with the learned potential PET-OMat"}, "values": {"refractive_index_at_long_wavelengths": 2.17, "electronic_permittivity": 4.7, "refractive_index_at_589_nm": 2.25, "refractive_index_at_589_nm_by_polarisation": {"at 9° from a": 2.18, "nearly perpendicular to the ab plane": 2.27, "along b": 2.3}, "birefringence_at_long_wavelengths": 0.115, "birefringence_at_589_nm": 0.125, "abbe_number": 20, "onset_of_direct_absorption_at_1_per_μm_eV": 3.57, "onset_above_band_gap_eV": 0.14, "onset_of_direct_absorption_at_10_per_μm_eV": 4.36, "direct_absorption_at_589_nm_per_μm": 0, "efficiency_of_an_ideal_solar_cell_0.5_μm_thick_by_direct_absorption_percent": 1.0}, "ground_state": {"method": "r²SCAN+rVV10", "program": "dft", "energy_above_hull_meV_per_atom": 0, "magnetic_order": "none"}, "notes_on_the_results": {"notes": ["Every transition is moved up by 0.59 eV, which makes the least direct gap 3.44 eV, as in HSE06. That is also its band gap.", "The transition across r²SCAN+rVV10's least direct gap, at Γ, is allowed: its Kane energy 2|p|²/m is 1.69 eV, as a mean over polarisations.", "Some polarisation reaches 1 per μm at 3.45 eV, and at 3.94 eV all of them do, a spread of 0.49 eV. The first polarisation lies at 6° from a and the last along b, 90° apart.", "Up to 10 eV, the mean ε₂, smoothed by 0.1 eV, has peaks of 7.1 at 6.3 eV, 7.7 at 7.9 eV and 5.2 at 9.1 eV.", "The remaining notes are on the crystal's structure and ground state.", "The crystal's relaxation moved far from the starting structure.", "Learned potentials relaxed some other structures of this formula and put them higher, and DFT didn't calculate them, so one may still be lower."]}, "run_times": {"this_property": ["HSE06 single point with band energies (12 atoms, 45 k-points, bands at 8 k-points): 39 s on 16 vCPUs (AMD EPYC).", "r²SCAN+rVV10 single point with independent-particle optics (12 atoms, 60 k-points, 30-point k-mesh for the optics, 107 bands, k·p interpolation between the k-points): 1.7 min on 4 vCPUs (Intel Xeon).", "r²SCAN+rVV10 single point with independent-particle optics (12 atoms, 60 k-points, 1 k-point for the optics, 25 empty bands): 45 s on 4 vCPUs (Intel Xeon).", "Together these used 20 vCPU-minutes."]}}